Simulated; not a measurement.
{"material": "amorphous Si₈₁Zr₁₀B₉ oxynitride with 16% N", "nominal_atomic_percent": {"B": 3.2, "N": 10.31, "O": 54.11, "Si": 28.82, "Zr": 3.56}, "how_its_cells_were_made": "The learned potential PET-MAD-S 1.6 cooled 6 melts of about 103 atoms (starting temperature 4000 to 4500 K) at 110 to 120 K/ps, with its pressure corrected to DFT's, to 45% of their starting temperature, and then to 300 K in a few ps. VASP, in r²SCAN+rVV10 without spin, then relaxed each glass's atoms and volume at 0 K. Springs kept the hot anions from pairing. So fast a quench leaves more disorder than a real glass has, and the composition may really crystallise or unmix.", "caution": "Some of these results are doubtful; see the notes after them.", "cell": "Number 4 of 6. One cell's values scatter about the glass's.", "atoms_in_the_cell": {"B": 3, "N": 11, "O": 56, "Si": 30, "Zr": 4}, "structure": {"method": "A learned potential's quench, last relaxed in r²SCAN+rVV10 by our DFT code.", "cubic_cell_side_angstrom": 11.357, "positions_angstrom": {"B": [[7.76, 2.78, 6.01], [0.09, 3.94, 3.23], [8.19, 7.22, 7.86]], "N": [[4.34, 1.56, 4.91], [5.94, 10.6, 5.39], [2.14, 2.35, 0.3], [0.5, 3.93, 2.03], [1.84, 1.59, 6.52], [10.85, 10.57, 4.63], [3.92, 4.57, 3.85], [8.4, 9.9, 6.69], [3.72, 10.22, 3.83], [10.08, 9.58, 2.48], [6.05, 5.61, 2.3]], "O": [[8.19, 10.85, 4.06], [3.27, 6.44, 1.8], [3.53, 7.0, 10.66], [0.45, 1.52, 8.92], [7.6, 8.38, 4.63], [9.4, 1.33, 10.06], [4.33, 2.36, 7.49], [7.87, 8.23, 8.72], [0.34, 8.4, 7.66], [5.94, 0.42, 2.93], [1.22, 7.53, 0.45], [10.88, 8.02, 4.76], [5.05, 7.2, 8.45], [8.91, 3.52, 5.9], [1.77, 5.04, 11.31], [4.75, 1.77, 0.27], [10.74, 1.55, 5.33], [1.93, 3.75, 8.31], [11.06, 4.02, 4.48], [5.9, 9.81, 7.93], [7.48, 1.87, 5.06], [1.42, 9.26, 3.17], [0.37, 5.75, 7.34], [1.63, 0.42, 4.18], [3.01, 8.86, 8.79], [7.21, 1.03, 0.05], [3.14, 7.15, 4.52], [5.17, 8.14, 3.41], [6.11, 2.44, 9.46], [2.64, 6.29, 8.38], [9.52, 7.13, 7.45], [6.93, 2.97, 7.06], [0.14, 0.69, 0.04], [2.36, 11.29, 10.24], [2.19, 11.22, 1.59], [8.15, 3.54, 2.59], [11.14, 3.27, 10.81], [0.53, 10.75, 6.85], [7.27, 6.35, 7.35], [11.13, 3.29, 7.12], [5.02, 5.97, 6.0], [10.0, 8.03, 0.29], [9.5, 1.02, 2.66], [7.83, 10.83, 9.27], [4.24, 8.75, 6.05], [2.55, 5.01, 6.08], [3.79, 11.19, 6.97], [11.1, 6.83, 9.68], [7.77, 8.45, 1.56], [0.34, 9.39, 10.11], [5.38, 4.65, 8.24], [8.92, 10.47, 0.25], [6.66, 3.58, 0.47], [4.09, 4.17, 1.13], [3.44, 2.16, 2.59], [5.83, 3.0, 2.99]], "Si": [[5.67, 3.08, 8.05], [5.67, 6.06, 7.5], [9.7, 10.99, 3.41], [6.74, 4.08, 2.03], [11.04, 6.98, 8.09], [0.65, 0.48, 5.52], [1.02, 3.68, 0.47], [3.98, 8.58, 4.43], [1.05, 2.5, 7.73], [1.76, 0.65, 0.22], [11.24, 9.14, 3.65], [4.33, 5.3, 2.28], [9.17, 9.13, 1.12], [10.93, 1.75, 10.3], [8.35, 0.21, 10.59], [7.51, 9.73, 8.15], [2.44, 6.46, 0.38], [3.62, 2.62, 1.04], [1.88, 5.17, 7.54], [3.57, 7.38, 9.09], [0.02, 7.97, 10.82], [4.33, 2.85, 3.74], [6.18, 2.24, 11.05], [3.54, 1.4, 6.44], [4.99, 0.04, 4.17], [7.5, 9.91, 5.22], [10.44, 3.09, 5.69], [2.24, 10.7, 3.13], [3.65, 5.7, 5.12], [4.95, 10.08, 6.67]], "Zr": [[1.57, 10.18, 8.79], [6.89, 7.48, 3.0], [10.42, 9.26, 6.31], [7.6, 1.59, 3.15]]}}, "density": {"method": "The volume that VASP's r²SCAN+rVV10 gave after the learned potential's quench.", "known_error": "It was 4% from the measured density (root mean square) in 45 oxide glasses and dense films.", "g_per_cm3": 2.6}, "thermal_conductivity": {"method": "Calculated by the harmonic theory of Allen and Feldman, in r²SCAN+rVV10 without spin, by our plane-wave PAW DFT code. That relaxed the cell's atoms again at its volume, to 0.003 eV/Å, and found its force constants by perturbation theory, at 500 eV and Γ. They were interpolated to 4×4×4 wavevectors, with the long-ranged forces of the Born charges. A mode's diffusivity sums its couplings to the others by the heat flux, and we gave that sum's delta function a Gaussian's standard deviation of 1.5 meV, which is four spacings of the lower half of the modes. The modes have Bose–Einstein statistics, and the structure is frozen at every temperature. Anharmonicity, the long free paths of sound waves, any electrons' heat and a film's interfaces are left out.", "known_error": "It usually reads low, and it failed its check on films. For about 55 bulk oxide glasses at room temperature, it gave a median 0.8 of the measured value, and 0.65 to 1.1 for eight in ten. About a quarter of those were measured as diffusivities, which we multiplied by our own heat capacities. For 19 oxide and nitride films the median was 0.8 too, but that range was 0.5 to 1.6, and it predicted the changes between one laboratory's films no better than assuming none. In–Zn and In–Ga–Zn oxides read 0.45 to 0.75, and no oxide of Hf or Zr could be checked. Other temperatures are nearly unchecked, and the cold values can be much lower still, as Si₃N₄'s was at 100 K.", "at_300_k_w_per_m_k": 0.809, "along_x_y_and_z_at_300_k_w_per_m_k": [0.814, 0.708, 0.905], "by_temperature_w_per_m_k": {"100 K": 0.393, "150 K": 0.552, "200 K": 0.664, "250 K": 0.746, "300 K": 0.809, "400 K": 0.896, "500 K": 0.951, "600 K": 0.987}}, "dielectric_response": {"method": "Perturbation theory in r²SCAN+rVV10 by our DFT code, on a shifted 2×2×2 mesh, with the ions' part from the harmonic modes at Γ. One soft mode can dominate that part in a cell.", "known_error": "These weren't themselves checked against measurements. In 356 oxide cells both constants were a median 2% above those of a method in VASP, whose static constant erred by about 25% against measured oxides. That one was 1.6 to 1.8 times too high for five of nine films with much La or Zr, and only 0.4 to 0.6 of the four highest measured constants, those of Nb₂O₅, SrTa₂O₆, LaLuO₃ and a bismuth borate.", "electronic_dielectric_constant": 2.58, "static_dielectric_constant": 5.09, "mean_born_charges_e": {"B": 2.12, "N": -2.07, "O": -1.74, "Si": 3.26, "Zr": 4.1}}, "notes_on_the_results": {"caution": ["In this cell, as last relaxed in r²SCAN+rVV10 by our DFT code, boron has only two neighbours within 2 Å at 1 of 3 sites. The learned potential's fast quench often leaves such atoms, which a real glass needn't have. In r²SCAN+rVV10, cells with them typically have a harmonic mode at 1,800 to 2,100 cm⁻¹, which cells without them lack."]}, "run_times": ["r²SCAN+rVV10 relaxation, perturbation theory with a field and Allen–Feldman sums in our DFT code (104 atoms): 510 s on 16 vCPUs (AMD EPYC)."]}